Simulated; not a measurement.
{"formula": "TiV2Al4", "space_group": "I4/mmm", "property": "orbital make-up of the electronic states", "method": {"name": "r²SCAN, with Löwdin's projections of the states", "program": "our DFT code", "known_error": "In our tests on 61 crystals, our DFT code and VASP agreed within 0.05 eV on a centre and 1 point on a share nine times in ten, but another choice of orbitals often changes a share by 10 to 60% of itself, and typically moves a centre by 0.1 eV, or by 0.3 for an early metal's d and 0.7 for a metal's p."}, "notes": ["Our DFT code projects the states on free atoms' orbitals, made orthogonal by Löwdin's method, and our own script averages over energy, so counts and shares are approximate.", "A shell's centre is the mean energy of the middle 80% of its filled states, over all its element's atoms, and its marks are the means around their 10% and 90% points. Its count includes its share of the bonds, so a formally empty shell has one too.", "Energies are from the Fermi level, and states are counted down to −17 eV. A shell may have gaps between its marks, so its centre is a mean and needn't be a level. Weight in a distant band can pull a mark far out, and the centre too.", "Densities of states are of both spins, and are converged to about 5%, except beside narrow peaks and in dips. Those at the Fermi level are averaged over about 0.1 eV, so beside a steep edge they take in its tail.", "The rest of the states lies in shells that aren't named, such as most elements' outer s, or in no orbital, as between the atoms. Most metals' empty p shells aren't projected on, so their neighbours' counts and shares take in part of that weight."], "values": {"filled_shells": {"Ti 3d": {"electrons_per_atom": 2.9, "centre_eV": -1.39, "lower_mark_eV": -4.3, "upper_mark_eV": -0.3}, "V 3d": {"electrons_per_atom": 4.0, "centre_eV": -1.57, "lower_mark_eV": -3.8, "upper_mark_eV": -0.5}, "Al 3p": {"electrons_per_atom": 2.4, "centre_eV": -3.28, "lower_mark_eV": -7.0, "upper_mark_eV": -1.0}}, "states_at_the_fermi_level_per_eV_per_atom": 0.38, "mean_states_per_eV_per_atom_in_ranges_from_the_fermi_level": {"−1.5 to 0 eV": 0.8, "−0.3 to 0 eV": 0.39, "0 to 0.3 eV": 0.76, "0 to 1.5 eV": 0.71}, "shares_at_the_fermi_level_percent": {"V 3d": 50, "Ti 3d": 34, "Al 3p": 10, "the rest": 6}, "states_at_the_fermi_level_per_eV_per_atom_of_its_element": {"Ti 3d": 0.91, "V 3d": 0.66, "Al 3p": 0.064}}, "structure": {"cell": {"a": 6.459, "c": 5.072}, "sites": [["Ti", "2a", 0, 0, 0], ["V", "4d", 0, 0.5, 0.25], ["Al", "8h", 0.3004, 0.3004, 0]], "relaxed_in": "r²SCAN", "starting_structure": "a calculated one from the Alexandria database"}, "ground_state": {"method": "r²SCAN", "program": "our DFT code", "energy_above_hull_meV_per_atom": 71, "magnetic_order": "none"}, "notes_on_the_results": {"notes": ["Within 1.5 eV of the Fermi level the density of states, per eV and atom and averaged over about 0.1 eV, is highest (1.17) at −0.85 eV. It stays above half of that from −1.93 to −0.33 eV, which reaches beyond those 1.5 eV. Within 1.5 eV of the Fermi level it is lowest (0.32) at −0.05 eV."]}, "run_times": {"this_property": ["Our DFT code, r²SCAN single point with density of states (7 atoms, 9×9×9 k-mesh, 17×17×17 k-mesh for the density of states): 10 s on 16 vCPUs (AMD EPYC)."]}}